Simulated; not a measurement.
{"formula": "Cs2CeFe2O6", "space_group": "R-3m", "property": "magnetic ground state among collinear orders", "method": {"name": "r²SCAN+U (U = 1 eV on Ce and 2.5 eV on Fe)", "program": "dft", "known_error": "On oxides and halides with a U in our tests, it told rightly whether a magnet has a net moment or is an antiferromagnet in 158 of 184, missed measured ordered moments by 0.3 μB on average, and gave an order to 10 of 11 that really have none."}, "notes": ["The moments are spins alone, and a site's is that within a sphere whose radius is about 0.4 of its atom's shortest bond.", "In our tests on oxides, the gap in r²SCAN with a U missed measured ones by 0.5 eV on average, and was about as often too wide as too narrow."], "caution": "Some of these results are doubtful; see the notes after them.", "values": {"magnetic_order": "antiferromagnetic", "kind_of_order_is_decided_in_this_method": true, "net_moment_μB_per_formula_unit": 0.0, "site_moments_μB": {"Ce": [0.06, -0.06], "Fe": [3.57, -3.57], "O": [0.19, -0.19]}, "list_of_orders": [{"order": "the ground state's order (spins opposed in all of the Fe–Fe pairs at 3.70 Å and 2/3 at 4.47 Å)", "energy_meV_per_magnetic_atom": -11.7}, {"order": "spins opposed in none of the Fe–Fe pairs at 3.70 Å and 2/3 at 4.47 Å", "energy_meV_per_magnetic_atom": -8.6}, {"order": "spins opposed in all of the Fe–Fe pairs at 3.70 Å and all at 4.47 Å", "energy_meV_per_magnetic_atom": -8.5}, {"order": "spins opposed in all of the Fe–Fe pairs at 3.70 Å and 1/3 at 4.47 Å", "energy_meV_per_magnetic_atom": -7.4}, {"order": "parallel spins", "energy_meV_per_magnetic_atom": 0}]}, "structure": {"cell": {"a": 6.244, "c": 19.031}, "sites": [["Cs", "6c", 0, 0, 0.2098], ["Ce", "3a", 0, 0, 0], ["Fe", "6c", 0, 0, 0.4028], ["O", "18h", 0.1667, 0.8333, 0.5952]], "relaxed_in": "r²SCAN+U (U = 1 eV on Ce and 2.5 eV on Fe)", "starting_structure": "a calculated one from the Alexandria database"}, "ground_state": {"method": "r²SCAN+U", "program": "dft", "energy_above_hull_meV_per_atom": 253}, "notes_on_the_results": {"notes": ["By their coarse meshes of k-points, the list's energies can be several meV off.", "Spins are opposed in all of the Fe–Fe pairs at 3.70 Å and in 2/3 at 4.47 Å. The spins form (101) layers 1.0 to 4.2 Å apart, two up and two down.", "This is the lowest state found from nine collinear starts. The list's distances and energies, per Fe, are from rougher runs with fewer k-points, on the structure relaxed from parallel spins. With the full k-points, and relaxed only where that promised a gain, this state lies 11.7 meV per Fe below parallel spins. Relaxing this order promised next to no gain, so its structure is the one to which the parallel start relaxed. The list leaves out further states, from −5.8 up."]}}